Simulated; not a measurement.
{"formula": "PuRuB2", "space_group": "Pnma", "property": "Mössbauer parameters", "of": {"nucleus": "99Ru"}, "method": {"name": "r²SCAN", "program": "dft", "known_error": "In our tests its isomer shifts missed 11 measured ones by 0.06 mm/s on average, of a range of 1.9."}, "notes": ["The parameters are for atoms at rest. Velocities are for the γ ray of 89.4 keV. The coupling is eQVzz, for the excited level's tabulated quadrupole moment Q of +231 mb (Stone, IAEA, INDC(NDS)-0833, 2021).", "The hyperfine field rests on the calculated magnetic order, leaves out its orbital and dipolar parts, which can be as large, and isn't given as a value. In our tests on two oxides, with parallel spins, it was 0.9 and 2.9 times the measured one.", "The isomer shift is against Ru metal, from the density at the nucleus by a straight line that is fitted to the measured shifts of 11 sites. Four of those are complex ions, which we calculated in salts of our own choice. We haven't compared this nucleus's calculated couplings with measured ones.", "Spin–orbit coupling is left out, which can move the gradients at and beside Pu. In our tests it moved some heavy elements' by next to nothing, and Bi's in Bi₂Se₃ by over half.", "The gradients are those of the magnetic state, whose order, uneven filling of the orbitals or slight distortion can give a site a gradient or an asymmetry that the structure's symmetry forbids.", "The remaining notes are on the crystal's structure and ground state.", "A partly filled 5f shell has several states in r²SCAN, and a calculation can end in one that is up to 0.1 eV per atom above the lowest, with another gap and another ranking of the magnetic orders. In our tests, r²SCAN's volumes for metals with moments on plutonium ran from 6% too small to 10% too large.", "The ground state's moments on plutonium are the spins alone, without the orbital moments that spin–orbit coupling brings. The real moments on plutonium, and their order, may be quite different, and in many such metals they vanish.", "DFT can miss strong correlation in the 5f bands of plutonium, so the real states at the Fermi level may be quite different.", "r²SCAN can give a metal moments that are too large, or that the real one lacks, and can choose the wrong order."], "values": {"sites": {"Ru": {"isomer_shift_mm_per_s": -0.18, "quadrupole_coupling_mm_per_s": 0.85, "Vzz_1e21_V_per_m2": 10.9, "asymmetry": 0.39, "Vzz_axis": "at 59° to its shortest bond (to B)", "contact_hyperfine_field_T": null}}}, "structure": {"cell": {"a": 5.786, "b": 5.368, "c": 6.436}, "sites": [["Pu", "4c", 0.0021, 0.25, 0.1567], ["Ru", "4c", 0.3075, 0.25, 0.815], ["B", "8d", 0.1263, 0.0885, 0.5365]], "relaxed_in": "r²SCAN", "starting_structure": "a calculated one from the Materials Project"}, "ground_state": {"method": "r²SCAN", "program": "dft", "energy_above_hull_meV_per_atom": 0, "magnetic_order": "ferromagnetic"}, "notes_on_the_results": {"notes": ["At Ru the calculation gives a contact hyperfine field of −1.4 T, counted as positive along the crystal's net spin moment.", "By Löwdin's projections, Ru's d orbitals hold 7.09 electrons, and dxy + dx²−y² − (dxz + dyz)/2 − dz² is −0.15, with z along the axis of Vzz. These counts move charge from anions to cations, so they compare only between sites with like neighbours, and to about 0.03 electron. A positive imbalance makes Vzz more positive, but uneven p orbitals, which aren't counted, often outweigh it."]}, "run_times": {"this_property": ["r²SCAN single point with electric field gradients, 2 runs (16 atoms, spin-polarised): 84 s (480 k-points) and 2.2 min (896 k-points) on 16 vCPUs (AMD EPYC).", "r²SCAN single point (16 atoms, 512 k-points, spin-polarised): 84 s on 16 vCPUs (AMD EPYC).", "Together these used 80 vCPU-minutes."]}}